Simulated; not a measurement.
{"material": "amorphous Al₅₀Si₅₀ oxynitride with 10% N", "nominal_atomic_percent": {"Al": 18.75, "N": 6.25, "O": 56.25, "Si": 18.75}, "how_its_cells_were_made": "The learned potential PET-MAD-S 1.6 cooled 6 melts of about 96 atoms (starting temperature 3900 to 4400 K) at 86 to 98 K/ps, with its pressure corrected to DFT's, to 45% of their starting temperature, and then to 300 K in a few ps. VASP, in r²SCAN+rVV10 without spin, then relaxed each glass's atoms and volume at 0 K. Springs kept the hot anions from pairing. So fast a quench leaves more disorder than a real glass has, and the composition may really crystallise or unmix.", "cells": 6, "density": {"method": "The volume that VASP's r²SCAN+rVV10 gave after the learned potential's quench.", "known_error": "It was 4% from the measured density (root mean square) in 45 oxide glasses and dense films.", "g_per_cm3": 2.75}, "thermal_conductivity": {"method": "Calculated by the harmonic theory of Allen and Feldman, in r²SCAN+rVV10 without spin, by our plane-wave PAW DFT code. That relaxed each cell's atoms again at its volume, to 0.003 eV/Å, and found its force constants by perturbation theory, at 500 eV and Γ. They were interpolated to 4×4×4 wavevectors, with the long-ranged forces of the Born charges. A mode's diffusivity sums its couplings to the others by the heat flux, and we gave that sum's delta function a Gaussian's standard deviation of 1.6 meV, which is four spacings of the lower half of the modes. The modes have Bose–Einstein statistics, and the structure is frozen at every temperature. Anharmonicity, the long free paths of sound waves, any electrons' heat and a film's interfaces are left out.", "known_error": "It usually reads low, and it failed its check on films. For about 55 bulk oxide glasses at room temperature, it gave a median 0.8 of the measured value, and 0.65 to 1.1 for eight in ten. About a quarter of those were measured as diffusivities, which we multiplied by our own heat capacities. For 19 oxide and nitride films the median was 0.8 too, but that range was 0.5 to 1.6, and it predicted the changes between one laboratory's films no better than assuming none. In–Zn and In–Ga–Zn oxides read 0.45 to 0.75, and no oxide of Hf or Zr could be checked. Other temperatures are nearly unchecked, and the cold values can be much lower still, as Si₃N₄'s was at 100 K.", "numerical_tests": "In tests on three to fourteen oxide cells each, other k-points, a higher cutoff or HSE06 moved the value at 300 K by under 2%. Twice the atoms moved Al₂O₃'s by 2%, and SiO₂'s by −1 ± 8%. VASP's force constants, with our own sum, agreed within 3% in two cells.", "at_300_k_w_per_m_k": 1.12, "its_standard_error_over_the_cells": 0.03, "by_cell_at_300_k_w_per_m_k": {"1": 1.04, "2": 1.14, "3": 1.21, "4": 1.1, "5": 1.07, "6": 1.15}, "thermal_diffusivity_at_300_k_mm2_per_s": 0.538, "by_temperature_w_per_m_k": {"100 K": 0.475, "150 K": 0.714, "200 K": 0.891, "250 K": 1.02, "300 K": 1.12, "400 K": 1.25, "500 K": 1.32, "600 K": 1.37}}, "minimum_thermal_conductivity": {"method": "Cahill and Pohl's formula, for comparison, with the speeds of sound from Voigt's averages of VASP's r²SCAN+rVV10 elastic constants. For those a learned potential proposed how the ions follow a strain.", "known_error": "For about 75 oxides and nitrides, the value at 300 K was a median 1.0 times the measured one, and 0.7 to 1.6 for eight in ten. Such cells' Young's moduli average about a fifth under the measured ones, so the speeds are probably a tenth low.", "longitudinal_and_transverse_speeds_km_per_s": [7.24, 4.14], "at_300_k_w_per_m_k": 1.3, "at_high_temperature_w_per_m_k": 1.6}, "thermodynamics": {"method": "Our harmonic sums over the same r²SCAN+rVV10 modes of our DFT code, at constant volume.", "known_error": "They weren't checked against measurements. They leave out anharmonicity, expansion, the glass transition and the configurational entropy.", "heat_capacity_j_per_g_k": {"100 K": 0.236, "150 K": 0.399, "200 K": 0.54, "250 K": 0.658, "300 K": 0.755, "400 K": 0.897, "500 K": 0.99, "600 K": 1.05}, "vibrational_entropy_at_300_k_j_per_k_and_mole_of_atoms": 13.2, "zero_point_energy_mev_per_atom": 99.0}, "vibrations": {"method": "Our sums over the same harmonic r²SCAN+rVV10 modes and Allen–Feldman diffusivities of our DFT code, with the cells pooled. A participation ratio is 1 where all atoms share a mode's energy equally.", "known_error": "They weren't checked against measurements. In four cells of various glasses, VASP's wavenumbers agreed within about 5 cm⁻¹ (root mean square). So small a cell describes the lowest band poorly, and overstates a localised mode's participation ratio.", "columns": ["per cent of the modes", "their mean diffusivity in mm²/s", "per cent of the conductivity at 300 K", "their mean participation ratio at Γ", "per cent of the infrared intensity at Γ, by the Born charges of every cell"], "by_wavenumber_per_cm": {"0 to 100": [3.4, 1.092, 11.1, 0.39, 0.2], "100 to 200": [11.2, 0.745, 24.2, 0.5, 1.0], "200 to 300": [13.4, 0.629, 22.7, 0.48, 2.8], "300 to 400": [13.7, 0.52, 17.3, 0.48, 6.2], "400 to 500": [11.6, 0.423, 10.3, 0.47, 9.7], "500 to 600": [8.9, 0.365, 5.7, 0.39, 7.4], "600 to 700": [8.2, 0.333, 3.9, 0.33, 10.2], "700 to 800": [7.5, 0.25, 2.2, 0.28, 11.4], "800 to 900": [6.0, 0.2, 1.1, 0.19, 13.4], "900 to 1000": [4.9, 0.124, 0.4, 0.12, 10.4], "1000 to 1100": [6.6, 0.19, 0.6, 0.14, 16.5], "1100 to 1200": [3.9, 0.251, 0.4, 0.11, 9.0], "1200 to 1300": [0.8, 0.147, 0.0, 0.04, 1.4], "1300 to 1400": [0.1, 0.081, 0.0, 0.02, 0.2]}}, "dielectric_response": {"method": "Perturbation theory in r²SCAN+rVV10 by our DFT code, on a shifted 2×2×2 mesh, with the ions' part from the harmonic modes at Γ. One soft mode can dominate that part in a cell, so these are medians over every cell.", "known_error": "These weren't themselves checked against measurements. In 356 oxide cells both constants were a median 2% above those of a method in VASP, whose static constant erred by about 25% against measured oxides. That one was 1.6 to 1.8 times too high for five of nine films with much La or Zr, and only 0.4 to 0.6 of the four highest measured constants, those of Nb₂O₅, SrTa₂O₆, LaLuO₃ and a bismuth borate.", "electronic_dielectric_constant": 2.65, "static_dielectric_constant": 6.23, "mean_born_charges_e": {"Al": 2.75, "N": -2.05, "O": -1.74, "Si": 3.18}}, "run_times": ["r²SCAN+rVV10 relaxation, perturbation theory with a field and Allen–Feldman sums in our DFT code, 6 runs (96 atoms): 222 to 393 s each on 16 vCPUs (AMD EPYC)."]}